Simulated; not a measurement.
{"formula": "BaSc2S4", "space_group": "Pnma", "property": "Seebeck coefficient against doping and temperature", "of": {"carriers": "holes"}, "method": {"name": "Boltzmann equation at a constant relaxation time, on HSE06's bands with spin–orbit coupling, as our own script fitted them to its levels and r²SCAN's", "program": "The DFT code and BoltzTraP2 26.3.1", "known_error": "In our only tests with gaps over 1 eV in r²SCAN, on three oxides and TiCoSb, whose gaps reach 2.2 eV, it fell short of all 14 measured coefficients, typically by a third. Our checks add no k-points between the lines that a note describes, so a value can occasionally be off by several times what they show, above all where many bands cross near an edge, as in a supercell."}, "notes": ["Each mass is that of one parabolic band with as many holes and the same conductivity or Seebeck coefficient.", "The values without an axis are for grains of all orientations side by side.", "While one sign of carrier conducts, the coefficient depends on how the relaxation time changes with energy, and not on its length. The second set of values has scattering in proportion to the density of states, which in doped crystals missed measurements by more, nearly always falling short, and sometimes had the wrong sign.", "Doping only moves the Fermi level in the static crystal's bands, which is crude at 10²¹ per cm³. Phonon drag and polarons are left out, and whether the crystal can be so doped or so heated isn't calculated.", "The remaining notes are on the crystal's structure and ground state.", "The gap in r²SCAN is typically 20 to 30% too narrow, by our tests."], "values": {"net_doping_per_cm3": [1e+18, 1e+19, 1e+20, 1e+21], "seebeck_coefficient_microvolt_per_K": {"300 K": [488, 293, 129, 45], "600 K": [603, 406, 222, 91], "900 K": [674, 476, 285, 126]}, "seebeck_coefficient_with_scattering_by_density_of_states_microvolt_per_K": {"300 K": [428, 234, 68, 13], "600 K": [522, 325, 140, 32], "900 K": [586, 388, 198, 59]}, "seebeck_coefficient_by_axis_microvolt_per_K": {"a": {"300 K": [474, 278, 107, 19], "600 K": [566, 369, 181, 42], "900 K": [622, 424, 231, 68]}, "b": {"300 K": [529, 335, 170, 71], "600 K": [667, 469, 281, 125], "900 K": [735, 537, 342, 163]}, "c": {"300 K": [502, 309, 149, 35], "600 K": [624, 427, 240, 89], "900 K": [686, 488, 294, 123]}}, "conductivity_over_relaxation_time_1e18_per_ohm_m_s": {"300 K": [0.034, 0.34, 3.0, 20], "600 K": [0.028, 0.27, 2.6, 19], "900 K": [0.023, 0.23, 2.2, 18]}, "conductivity_over_relaxation_time_by_axis_1e18_per_ohm_m_s": {"a": {"300 K": [0.067, 0.66, 5.3, 18], "600 K": [0.044, 0.44, 3.8, 17], "900 K": [0.03, 0.3, 2.7, 14]}, "b": {"300 K": [0.016, 0.16, 1.8, 25], "600 K": [0.02, 0.2, 2.1, 25], "900 K": [0.022, 0.22, 2.3, 24]}, "c": {"300 K": [0.02, 0.2, 1.9, 16], "600 K": [0.019, 0.19, 1.8, 15], "900 K": [0.017, 0.17, 1.6, 14]}}, "fermi_level_below_the_valence_band_top_eV": {"300 K": [-0.08, -0.02, 0.07, 0.24], "600 K": [-0.23, -0.11, 0.02, 0.23], "900 K": [-0.41, -0.23, -0.04, 0.2]}, "conductivity_mass_in_electron_masses": {"300 K": [0.82, 0.83, 0.94, 1.4], "600 K": [1.0, 1.0, 1.1, 1.5], "900 K": [1.2, 1.2, 1.3, 1.6]}, "seebeck_mass_in_electron_masses": {"300 K": [0.96, 0.96, 1.1, 1.5], "600 K": [1.2, 1.2, 1.2, 1.6], "900 K": [1.4, 1.4, 1.4, 1.6]}, "highest_power_factor_over_relaxation_time_1e10_W_per_m_K2_s": {"300 K": 5.3, "600 K": 16, "900 K": 28}, "doping_at_that_power_factor_per_cm3": {"300 K": 3e+20, "600 K": 5e+20, "900 K": 8e+20}, "seebeck_coefficient_at_that_power_factor_microvolt_per_K": {"300 K": 82, "600 K": 123, "900 K": 140}, "with_a_coefficient_of_at_least_100_microvolt_per_K": {"highest_power_factor_over_relaxation_time_1e10_W_per_m_K2_s": {"300 K": 5.2}, "doping_at_that_power_factor_per_cm3": {"300 K": 2e+20}, "seebeck_coefficient_at_that_power_factor_microvolt_per_K": {"300 K": 100}}, "gap_of_these_bands_eV": 2.24}, "structure": {"cell": {"a": 11.963, "b": 3.841, "c": 13.92}, "sites": [["Ba", "4c", 0.2404, 0.25, 0.1651], ["Sc", "4c", 0.0626, 0.25, 0.3929], ["Sc", "4c", 0.0776, 0.25, 0.9002], ["S", "4c", 0.0794, 0.25, 0.5746], ["S", "4c", 0.295, 0.25, 0.8503], ["S", "4c", 0.3824, 0.25, 0.5221], ["S", "4c", 0.475, 0.25, 0.2836]], "relaxed_in": "r²SCAN", "starting_structure": "a calculated one from the Alexandria database"}, "ground_state": {"method": "r²SCAN", "program": "dft", "energy_above_hull_meV_per_atom": 0, "magnetic_order": "none"}, "notes_on_the_results": {"notes": ["The bands are r²SCAN's, corrected by a fit to HSE06's own levels at 34 k-points. Near the edges the fit misses a point that is left out of it by about 2 meV, on average.", "The bands have a gap of 2.24 eV, against a gap of 1.65 eV in r²SCAN with spin–orbit coupling.", "The sums count the calculated bands' states within 1.2 eV of the band edges, with BoltzTraP2's limit on the Fermi function's argument (fd._FD_XMAX) set to 60. For the second set, our script finds the mean squared velocity at each energy in bins of 0.005 meV, on up to eight randomly shifted k-meshes.", "BoltzTraP2 interpolated the bands from 426 k-points that symmetry leaves distinct, and misses further points near the edges by about 2 meV. The crystal's lattice planes lie up to 13.9 Å apart, so each k-point near a band edge was put on a line of 16 across the zone, at right angles to those planes. As a check, the sums were repeated with lines of half as many, and with a Fourier series that is smoother from one line to the next, each time with other random shifts. That changes the given tables of Seebeck coefficients and conductivities by 3% or less, with a coefficient's size taken as at least 86 μV/K and at most 500.", "The highest power factor is sought among the dopings of 10¹⁷ to 10²¹ per cm³ that give the coefficient the carriers' own sign, and leave the Fermi level within 0.5 eV of the gap. At 300 K its coefficient is under 100 μV/K in size, so the carriers' own conduction of heat would leave a poor thermoelectric."]}, "run_times": {"this_property": ["r²SCAN+SOC single point with band energies, 5 runs (28 atoms, 20 k-points): from 43 s (bands at 14 k-points) to 92 s (bands at 63 k-points) on 16 vCPUs (Intel Xeon), summing to 5.9 min.", "Gaussian-process model of a hybrid's correction to the bands, 3 runs: 1 to 2 s each on 4 vCPUs (AMD EPYC), summing to 5 s.", "HSE06+SOC single point with band energies, 4 runs (28 atoms, 6 k-points, light settings): from 96 s (bands at 6 k-points) to 4.6 min (bands at 9 k-points) on 32 vCPUs (Intel Xeon), summing to 10 min.", "r²SCAN+SOC single point with band energies, 5 runs (28 atoms, 20 k-points, bands at 61 k-points): 93 s to 2.1 min each on 16 vCPUs (Intel Xeon), summing to 9.4 min.", "BoltzTraP2, band interpolation and Boltzmann transport, 3 runs (28 atoms, 22 bands): from 17 s (227 irreducible k-points) to 24 s (426 irreducible k-points) on 4 vCPUs (AMD EPYC), summing to 61 s.", "Together these used 9.7 vCPU-hours."]}}